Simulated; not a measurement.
{"formula": "Zr5C4", "space_group": "R-3m", "property": "vacancy", "of": {"defect": "C vacancy", "site": ["C", "6c", 0, 0, 0.2995], "charge": 0}, "method": {"name": "r²SCAN supercell, relaxed in a fixed cell", "program": "dft", "known_error": "In 25 pure metals the vacancy's energy was 0.3 eV from the measured one on average and up to 1.1 eV off; no alloy or metallic compound was checked, and of magnetic compounds only two oxides, whose O vacancies were 0.3 and 0.9 eV too high."}, "notes": ["It is in a ferromagnetic supercell of 81 atoms that repeats every 10.0 Å.", "In the compound the chemical potential of C is at most its element's, and wherever it is lower, the vacancy costs less by as much.", "An element's sites are numbered in the order in which the structure lists them."], "caution": "Some of these results are doubtful; see the notes after them.", "values": {"formation_energy_with_its_atom_put_in_its_element_eV": 1.58, "the_same_with_no_atom_moved_eV": 2.19, "element_as": "graphite (space group P6_3/mmc)", "change_of_net_moment_muB": null}, "structure": {"cell": {"a": 3.348, "c": 40.501}, "sites": [["Zr", "3a", 0, 0, 0], ["Zr", "6c", 0, 0, 0.2028], ["Zr", "6c", 0, 0, 0.3986], ["C", "6c", 0, 0, 0.1021], ["C", "6c", 0, 0, 0.2995]], "relaxed_in": "r²SCAN", "starting_structure": "a calculated one, made by putting other elements into a structure from the Materials Project or the Crystallography Open Database and relaxing it with the learned potential PET-OMat"}, "ground_state": {"method": "r²SCAN", "program": "dft", "energy_above_hull_meV_per_atom": 51, "magnetic_order": "ferromagnetic", "kind_of_order_is_decided_in_this_method": false}, "notes_on_the_results": {"notes": ["Of the sites that DFT relaxed, the cheapest is C2.", "Relaxing moves the nearest atoms: 6 Zr by 0.10 Å outwards.", "It changes the crystal's net moment by −2.62 μB. The supercell loses most of its net moment, so a lone defect's effect on the moment may be very different.", "A learned potential (PET-OMat) gave DFT its first guesses, and found no other low minimum by pushing the atoms around this vacancy. Also relaxed: C1, 0.71 eV higher (its largest move is Zr's 0.08 Å). That comparison is only on the relaxation's coarser k-points.", "The remaining notes are on the crystal's structure and ground state.", "The magnetic order is undecided, since the lowest states are too close to rank with confidence. DFT often gives a metal weak moments that the real one lacks, so this one's may not be real."]}, "run_times": {"this_property": ["The learned potential PET-OMat, relaxations of a supercell with a vacancy (80 atoms, 2 defect positions): 40 s on 16 vCPUs (AMD EPYC).", "r²SCAN relaxation in a fixed cell, 3 runs (18 k-points, spin-polarised): from 3.9 min (80 atoms, 4 steps) to 5.3 min (80 atoms, 5 steps) on 16 vCPUs (AMD EPYC), summing to 14 min.", "r²SCAN single point, 4 runs (spin-polarised): from 13 s (9 atoms, 1,323 k-points) to 10 min (80 atoms, 147 k-points) on 16 vCPUs (AMD EPYC), summing to 15 min.", "r²SCAN single point (9 atoms, 162 k-points, spin-polarised): 21 s on 4 vCPUs (AMD EPYC).", "Together these used 7.8 vCPU-hours.", "Its runs, timed or not, include those on the perfect crystal, but not any shared ones behind its element's energy."]}}